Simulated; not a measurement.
{"formula": "Rb3Na3MgI8", "space_group": "R-3m", "property": "relaxed structure and formation energy", "method": {"name": "r²SCAN+rVV10", "program": "our DFT code"}, "notes": ["A learned potential took the relaxation's first steps, and DFT finished it. No distortion of lower symmetry was looked for, except any that an order of spins or orbitals brings, so the crystal may be unstable against one.", "The values with spin–orbit coupling rest on a further run, with no atom moved. All the others leave it out. In our tests on six compounds, our DFT code and VASP differed by 0.01 eV per atom on average in the coupling's effect on the formation energy.", "The hull is built from a list of measured and predicted phases of these elements, in the same method. Most of those were relaxed by a learned potential and then loosely by DFT, which in a few left the potential's cell as it was.", "A label such as I1 counts that element's sites, in the structure's order.", "The formation energy is relative to bcc Rb, bcc Na, hcp Mg and solid I₂.", "Our list of phases has no other structure of this formula, so none was compared.", "The gap of a halide in r²SCAN+rVV10 is typically 25 to 35% too narrow, by our tests.", "With spin–orbit coupling a gap in r²SCAN+rVV10 is usually too narrow, so it needn't be nearer the real one than the gap without."], "structure": {"cell": {"a": 9.238, "c": 25.041}, "sites": [["Rb", "9d", 0.5, 0, 0.5], ["Na", "9e", 0.5, 0, 0], ["Mg", "3a", 0, 0, 0], ["I", "6c", 0, 0, 0.2624], ["I", "18h", 0.1548, 0.8452, 0.0665]], "relaxed_in": "r²SCAN+rVV10", "before_relaxation": {"source": "a calculated one from the Alexandria database", "space_group": "R-3m", "cell": {"a": 9.453, "c": 25.524}, "sites": [["Rb", "9d", 0.5, 0, 0.5], ["Na", "9e", 0.5, 0, 0], ["Mg", "3a", 0, 0, 0], ["I", "6c", 0, 0, 0.2623], ["I", "18h", 0.1523, 0.8477, 0.0659]]}}, "values": {"formation_energy_eV_per_atom": -1.488, "energy_above_hull_meV_per_atom": 35, "cohesive_energy_eV_per_atom": 2.78, "band_gap_eV": 3.96, "gap_is_direct": true, "least_direct_gap_eV": 3.96, "density_g_per_cm3": 3.67, "volume_Å3_per_atom": 41.13, "magnetic_order": "none", "formation_energy_with_spin_orbit_eV_per_atom": -1.473, "band_gap_with_spin_orbit_eV": 3.64, "least_direct_gap_with_spin_orbit_eV": 3.64, "dimensions_of_bonding": 3, "is_polar": false, "nearest_neighbours_Å": {"Mg–I": 2.98, "Na–I": 3.2, "Rb–I": 3.59}, "neighbours": {"Rb": "6 I (2 at 3.59 and 4 at 3.60 Å) [RbI₆ octahedron, angles 73 to 107°]", "Na": "6 I (2 at 3.20 and 4 at 3.23 Å) [NaI₆ octahedron, angles 80 to 100°]", "Mg": "6 I at 2.98 Å [MgI₆ octahedron]", "I1": "3 Na at 3.20 Å and 3 Rb at 3.59 Å", "I2": "1 Mg at 2.98 Å, 2 Na at 3.23 Å and 2 Rb at 3.60 Å"}, "lowest_mixture_of_other_formulas": [{"formula": "NaI", "space_group": "Fm-3m", "share_of_atoms": 0.4, "formation_energy_eV_per_atom": -1.472, "structure_is_from": "the Materials Project"}, {"formula": "RbMgI3", "space_group": "Pnma", "share_of_atoms": 0.333, "formation_energy_eV_per_atom": -1.433, "structure_is_from": "Alexandria"}, {"formula": "RbI", "space_group": "Fm-3m", "share_of_atoms": 0.267, "formation_energy_eV_per_atom": -1.71, "structure_is_from": "the Materials Project"}], "energy_above_that_mixture_meV_per_atom": 35}, "notes_on_the_results": {"notes": ["Through its 6 I, Na shares edges with 4 Na and 2 Mg. Through its 6 I, Mg shares edges with 6 Na. That count leaves out Rb.", "No moments survive from a start with parallel spins.", "The band gap is direct, at Γ."], "on_the_method": {"known_error": "On compounds with a large volume per atom in our tests, it missed measured formation enthalpies by 0.06 eV per atom and volumes by 1.7% on average. Its competing phases and elements may have used any of our builds. Put on one zero, their energies agreed within 0.13 meV per atom in nine of ten, but about one magnetic run in fifty ended in another state."}}, "run_times": {"relaxation_and_ground_state": ["The learned potential PET-MAD, first guess at the structure, which DFT may not use (15 atoms): 9 s on 4 vCPUs (Intel Xeon).", "Our DFT code, r²SCAN+rVV10 single point, 2 runs (15 atoms, 16 k-points): 10 s and 25 s (spin-polarised) on 4 vCPUs (Intel Xeon).", "Our DFT code, r²SCAN+rVV10 relaxation, 2 runs (15 atoms): 12 s (4×4×4 k-mesh, 2 steps) and 14 s (16 k-points, 5 steps) on 16 vCPUs (Intel Xeon).", "Our DFT code, r²SCAN+rVV10 single point with band energies (15 atoms, 16 k-points, bands at 26 k-points): 11 s on 16 vCPUs (Intel Xeon).", "Our DFT code, r²SCAN+rVV10 single point with band energies (15 atoms, 16 k-points, bands at 3 k-points): 16 s on 4 vCPUs (Intel Xeon).", "Our DFT code, r²SCAN+rVV10+SOC single point with band energies, 2 runs (15 atoms, 16 k-points): 14 s (bands at 8 k-points) and 27 s (with a search for the band edges over many further k-points) on 16 vCPUs (Intel Xeon).", "Together these used 25 vCPU-minutes."]}}